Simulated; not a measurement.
{"formula": "Rb2UPuO6", "space_group": "Fm-3m", "property": "magnetic ground state among collinear orders", "method": {"name": "r²SCAN", "program": "dft", "known_error": "On compounds of Ce, Yb and the actinides in our tests, it told rightly whether a magnet has a net moment or is an antiferromagnet in 29 of 41, and gave moments to 30 of 43 that have no magnetic order."}, "notes": ["The moments are spins alone, and a site's is that within a sphere whose radius is about 0.4 of its atom's shortest bond.", "The values with spin–orbit coupling rest on a further run, with no atom moved and the spins started along c. All the others leave it out. A small change in an actinide's spin doesn't show that the coupling matters little.", "A partly filled 5f shell has several states in r²SCAN, and a calculation can end in one that is up to 0.1 eV per atom above the lowest, with another gap and another ranking of the magnetic orders.", "The moments on plutonium are the spins alone, without the orbital moment, which opposes the spin and is usually as large or larger. The real moments on plutonium, and their order, may be quite different, or they may vanish.", "r²SCAN puts the filled 5f levels of plutonium too high and the empty ones too low, so the real gap may be much wider than r²SCAN's, as it was by 1.5 to 2 eV in our tests of three dioxides.", "With spin–orbit coupling a gap in r²SCAN is usually too narrow, so it needn't be nearer the real one than the gap without."], "caution": "Some of these results are doubtful; see the notes after them.", "structure": {"cell": {"a": 8.669}, "sites": [["Rb", "8c", 0.25, 0.25, 0.25], ["U", "4a", 0, 0, 0], ["Pu", "4b", 0.5, 0.5, 0.5], ["O", "24e", 0.2416, 0, 0]], "relaxed_in": "r²SCAN", "starting_structure": "a calculated one from the Alexandria database"}, "values": {"magnetic_order": "ferromagnetic", "kind_of_order_is_decided_in_this_method": true, "net_moment_μB_per_formula_unit": 4.0, "magnetisation_T": 0.29, "site_moments_μB": {"U": 0.05, "Pu": 3.55}, "with_spin_orbit": {"sizes_of_spin_moments_μB": {"Pu": 3.36}, "net_spin_moment_μB_per_formula_unit": 3.82}, "without_it_on_the_same_k_points": {"sizes_of_spin_moments_μB": {"Pu": 3.55}, "net_spin_moment_μB_per_formula_unit": 4.0}, "list_of_orders_from_another_structure_or_filling": [{"order": "parallel spins", "energy_meV_per_magnetic_atom": 0}, {"order": "spins opposed in 7/12 of the Pu–Pu pairs at 6.12 Å", "energy_meV_per_magnetic_atom": 4.1}, {"order": "spins opposed in 2/3 of the Pu–Pu pairs at 6.12 Å", "energy_meV_per_magnetic_atom": 4.1}, {"order": "spins opposed in half of the Pu–Pu pairs at 6.12 Å", "energy_meV_per_magnetic_atom": 4.4}]}, "ground_state": {"method": "r²SCAN", "program": "dft", "energy_above_hull_meV_per_atom": 50}, "notes_on_the_results": {"notes": ["By their coarse meshes of k-points, the list's energies can be several meV off.", "The runs in the list of orders had another structure, spin state or filling of the orbitals than the ground state, so their energies don't measure the coupling of its spins.", "This is the lowest state found from four collinear starts. The list's distances and energies, per Pu, are from rougher runs with fewer k-points, on the structure to which parallel spins first relaxed. With the two compared states relaxed and with the full k-points, the best other state lies 2.0 meV per Pu higher.", "Parallel spins gain 139 meV per Pu by a distortion that changes the crystal's symmetry, to which an opposed order led, and the comparison allows for that. Much of that gain may come from another filling of the f orbitals, and not from the atoms' moves.", "A distortion to a lower symmetry strains the crystal by up to 0.5% and shifts atoms by up to 0.01 Å, which is averaged out in the structure that is given."]}}